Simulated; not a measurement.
{"formula": "CsAu", "space_group": "Pm-3m", "property": "the gap and the moments in a hybrid functional", "method": {"name": "a hybrid functional, starting from the crystal as relaxed in r²SCAN", "program": "dft", "settings": {"hybrid": "PBE0"}, "run_in": "PBE0", "as_run": ["The DFT code calculated the crystal as relaxed in r²SCAN, with no atom moved, in PBE0, which has 25% exact exchange at every range, with the rest of exchange and correlation from PBE."], "in_general": "Bands and any moments are made self-consistent in the hybrid from the ground state's magnetic order, with atoms held and without spin–orbit coupling. The less a crystal screens, the more exact exchange it needs. In our tests against 125 nonmagnetic solids' measured gaps, HSE06 was mostly nearer where PBE0 gave under 5 eV, which averaged 0.5 too wide. PBE0 was nearer above. Beyond 6.5 eV both fell short. The DFT code gives the levels and the moments, and our own scripts find the band edges among them."}, "notes": ["The DFT code calculated the crystal as relaxed in r²SCAN, with no atom moved, in PBE0, which has 25% exact exchange at every range, with the rest of exchange and correlation from PBE."], "values": {"band_gap_by_PBE0_in_eV": 1.73}, "structure": {"cell": {"a": 4.274}, "sites": [["Cs", "1a", 0, 0, 0], ["Au", "1b", 0.5, 0.5, 0.5]], "relaxed_in": "r²SCAN", "starting_structure": "a measured one from the Crystallography Open Database"}, "notes_on_the_results": {"notes": ["Band gap (PBE0): 1.73 eV, indirect, from R to X. The least direct gap is 2.39 eV, at R. r²SCAN's own gap is 1.32 eV, and its least direct gap is 1.88 eV."]}, "run_times": {"this_calculation": ["PBE0 single point (2 atoms, 256 k-points): 5 s on 16 vCPUs (AMD EPYC)."]}}